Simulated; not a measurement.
{"formula": "Y2Mn2C3", "space_group": "C2/m", "property": "magnetic ground state among collinear orders", "method": {"name": "r²SCAN", "program": "dft", "known_error": "On metals of V to Ni other than oxides and halides in our tests, it told rightly whether a magnet has a net moment or is an antiferromagnet in 82 of 96, made strong magnets' net moments 14% too large on average, and gave moments to 13 of 22 that have no magnetic order. Its competing phases and elements may have used any of our builds. Put on one zero, their energies agreed within 0.13 meV per atom in nine of ten, but about one magnetic run in fifty ended in another state."}, "notes": ["The moments are spins alone, and a site's is that within a sphere whose radius is about 0.4 of its atom's shortest bond.", "A label such as C2 counts that element's sites, in the structure's order.", "Plain r²SCAN's moments in the antiferromagnetic metals that we tested were about right where the measured ones are large, but 1 to 2 μB too high where those are about 2 μB or less. Plain r²SCAN also gives moments, small or large, to many metals that have no magnetic order."], "caution": "Some of these results are doubtful; see the notes after them.", "values": {"magnetic_order": "antiferromagnetic", "kind_of_order_is_decided_in_this_method": true, "net_moment_μB_per_formula_unit": 0.0, "site_moments_μB": {"Mn": [1.73, -1.73], "C2": [0.08, -0.08]}, "list_of_orders": [{"order": "the ground state's order (spins opposed in all of the Mn–Mn pairs at 2.56 Å, all at 3.70 Å and all at 4.70 Å)", "energy_meV_per_magnetic_atom": -102}, {"order": "spins opposed in all of the Mn–Mn pairs at 2.56 Å, all at 3.70 Å and none at 4.70 Å", "energy_meV_per_magnetic_atom": -93}, {"order": "spins opposed in none of the Mn–Mn pairs at 2.56 Å, all at 3.70 Å and none at 4.70 Å", "energy_meV_per_magnetic_atom": -35}, {"order": "spins opposed in none of the Mn–Mn pairs at 2.56 Å, all at 3.70 Å and all at 4.70 Å", "energy_meV_per_magnetic_atom": -23}, {"order": "parallel spins (1.3 μB on Mn)", "energy_meV_per_magnetic_atom": 0}]}, "structure": {"cell": {"a": 10.354, "b": 3.395, "c": 5.541, "beta": 105.89}, "sites": [["Y", "4i", 0.3935, 0, 0.6862], ["Mn", "4i", 0.156, 0, 0.8911], ["C", "2a", 0, 0, 0], ["C", "4i", 0.287, 0, 0.2299]], "relaxed_in": "r²SCAN", "starting_structure": "a calculated one, made by putting other elements into a structure from the Materials Project or the Crystallography Open Database and relaxing it with the learned potential PET-OMat"}, "ground_state": {"method": "r²SCAN", "program": "dft", "energy_above_hull_meV_per_atom": 27}, "notes_on_the_results": {"notes": ["By their coarse meshes of k-points, the list's energies can be several meV off.", "Spins are opposed in all of the Mn–Mn pairs at 2.62 Å and in none at 3.39 Å. The spins form alternating (100) layers, 1.9 to 3.1 Å apart.", "This is the lowest state found from 18 collinear starts. The list's distances and energies, per Mn, are from rougher runs with fewer k-points, on the structure relaxed from parallel spins. With the two compared states relaxed and with the full k-points, this state lies 120 meV per Mn below parallel spins. The list leaves out further states, from −21 up."]}}